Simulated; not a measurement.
{"formula": "LaBiO3", "space_group": "C2/c", "property": "elastic stiffness", "method": {"name": "r²SCAN, from the stresses under strains of about 1% with the atoms relaxed, at 0 K", "program": "dft", "known_error": "In our tests of r²SCAN on semiconductors and insulators without moments, the bulk modulus was typically 6% from the measured one (167 crystals), and the shear modulus 4%, mostly too high (57)."}, "notes": ["The constants are the independent ones, in Voigt's notation, with x along a and y in the plane of a and b.", "The first three moduli are a polycrystal's, as Hill's means of Reuss's and Voigt's bounds, and they give the sound speeds and the Debye temperature. The hydrostatic bulk modulus is a single crystal's, in the limit of zero pressure. The minimum conductivity is Cahill's estimate of what vibrations alone would carry in the same solid fully disordered, at high temperature, and isn't the crystal's.", "An elastically stable crystal can still have unstable vibrations.", "The values leave out spin–orbit coupling.", "The remaining notes are on the crystal's structure and ground state.", "With spin–orbit coupling a gap in r²SCAN is usually too narrow, so it needn't be nearer the real one than the gap without."], "caution": "The crystal's structure or ground state is in some doubt; see the notes after the results.", "structure": {"cell": {"a": 10.964, "b": 6.591, "c": 11.242, "beta": 108.61}, "sites": [["La", "4c", 0.25, 0.25, 0], ["La", "4e", 0, 0.2439, 0.25], ["Bi", "8f", 0.1347, 0.3526, 0.6375], ["O", "8f", 0.074, 0.3449, 0.0788], ["O", "8f", 0.1491, 0.4564, 0.8185], ["O", "8f", 0.1819, 0.0482, 0.3651]], "relaxed_in": "r²SCAN", "starting_structure": "a calculated one from the Alexandria database"}, "values": {"bulk_modulus_GPa": 49.6, "shear_modulus_GPa": 20.7, "young_modulus_GPa": 54.5, "poisson_ratio": 0.32, "elastically_stable": true, "elastic_constants_GPa": {"C11": 88.5, "C12": 24.0, "C13": 48.9, "C22": 59.0, "C23": 37.2, "C33": 117, "C44": 22.8, "C55": 29.9, "C66": 14.3, "C15": 3.7, "C25": 7.6, "C35": -2.6, "C46": 9.7}, "density_g_per_cm3": 6.83, "hydrostatic_bulk_modulus_GPa": 45.3, "bulk_modulus_bounds_GPa": [45.3, 53.9], "shear_modulus_bounds_GPa": [17.7, 23.7], "universal_anisotropy_index": 1.9, "bulk_over_shear_modulus": 2.39, "young_moduli_along_x_y_z_GPa": [66.2, 44.1, 77.1], "linear_compressibilities_along_x_y_z_per_TPa": [7.12, 14.0, 1.03], "longitudinal_sound_speed_km_per_s": 3.36, "transverse_sound_speed_km_per_s": 1.74, "mean_sound_speed_km_per_s": 1.95, "debye_temperature_K": 217, "minimum_lattice_thermal_conductivity_W_per_m_K": 0.53}, "ground_state": {"method": "r²SCAN", "program": "dft", "energy_above_hull_meV_per_atom": 89, "magnetic_order": "none"}, "notes_on_the_results": {"notes": ["The remaining notes are on the crystal's structure and ground state.", "The crystal's relaxation began in space group Cc with 20 atoms in the primitive cell, and ended within 0.03 Å of the higher symmetry of space group C2/c.", "Another structure of this formula, one built by analogy with a form of LaAsO₃, in space group P2_1/m, lies 10 meV per atom below the crystal.", "Without spin–orbit coupling, a wide gap in r²SCAN of an oxide of Bi is typically within about 10% of the measured edge of absorption."]}, "run_times": {"this_property": ["r²SCAN relaxation in a fixed cell for the elastic constants, 9 runs (20 atoms, 63 k-points): from 14 s (1 step) to 76 s (6 steps) on 16 vCPUs (AMD EPYC), summing to 7.2 min."]}}